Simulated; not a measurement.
{"material": "amorphous SiO₂/largely crystalline HfO₂ with an oxide layer of 75% Ba and 25% Ca", "family": "dipole layers between amorphous silica and largely crystalline hafnia", "design": {"dopant": "Ca", "codopant": "Ba", "share": 75}, "added_cations_1e14_per_cm2": {"Ba": 5.44, "Ca": 1.81}, "method": "Learned potentials made this structure. NEP89 quenched the two films, and PET-MAD relaxed them, and then, with every mass set to 25 u, melted the middle of the stack at 5000 K, held it at 3200 K for 4.5 ps, cooled it to 1400 K in 9 ps and then to 100 K, and relaxed it. r²SCAN at 500 eV (PAW, Γ point, dipole correction) then relaxed it for up to 12 steps, towards 0.12 eV/Å. Atoms tagged 0 stayed where the potentials put them, and those tagged 2 moved as one body. The undoped stacks' and crystalline oxides' values were calculated beforehand in the DFT code, with the same PAW files. A threshold shift is the vacuum step of a blank, which is the same stack with a layer of HfO₂, less this stack's.", "check_against_measurements": "This method missed its check: for six elements, differences between mean shifts were 0.32 V off, where 0.25 was allowed and predicting no change gives 0.44. That supports a large change's direction, and not its size. The other quantities are unchecked. No measured shift was compared for Ba. No measured shift was compared for Ca.", "limits": "There is no silicon channel, gate metal or fixed charge, and the layer was put at the interface by hand. The potentials have no explicit long-range electrostatics. PET-MAD's energies favour large dipoles more than r²SCAN's do, so it probably exaggerates differences between layers. The slab's free faces can set its gap. The melt's height is fixed by an assumed volume for each oxide, which the added thickness mostly repeats.", "note": "This is one small glass. Its step scatters from glass to glass by 0.6 to 1.2 V, depending on the layer, so only the mean of many is a prediction. A state's shares are as the DFT code divides it among the atoms, and another division would give other shares.", "zero_of_the_shifts": "The blank only adds HfO₂ to HfO₂, which should shift nothing, yet its vacuum step lies 0.26 ± 0.05 V from that of the stack with no layer, for an unknown cause. So the zero of these shifts is unsure by about that much, and those from the blank were mostly more negative than the measured ones.", "threshold_shift_of_all_cells_V": {"mean": -1.33, "standard_error": 0.085, "cells": 128, "mean_from_the_stack_with_no_layer": -1.065}, "r2SCAN": {"vacuum_step_hafnia_less_silica_eV": -0.505, "slab_gap_eV": 4.067, "highest_filled_state_shares": {"O": 0.94, "Si": 0.0, "Hf": 0.04, "Ca": 0.0, "Ba": 0.01}, "lowest_empty_state_shares": {"O": 0.42, "Si": 0.0, "Hf": 0.57, "Ca": 0.0, "Ba": 0.01}, "threshold_shift_V": -1.324, "largest_force_left_eV_per_angstrom": 0.285, "dopants": {"Ba": {"effective_coordination_number": 4.95, "oxygen_bond_angstrom": 2.674, "share_of_its_oxygens_on_Si": 0.56, "share_of_its_oxygens_on_Hf": 0.52}, "Ca": {"effective_coordination_number": 4.6, "oxygen_bond_angstrom": 2.341, "share_of_its_oxygens_on_Si": 1.0, "share_of_its_oxygens_on_Hf": 0.11}}, "Si_O_Si_bridges": 42, "oxygens_on_one_Si": 13, "O_O_bonds": 0}, "structure_from_the_learned_potentials": {"cell_angstrom": [10.5, 10.5, 29.0], "elements": "O O Si O O Si O O O O Si Si O Si O O Si Si Si O Si O O O Si Si O O O O Si Si O O O O Si O O O O O Si O Si Si O Si O O O O Si O O O O O O O O Si O Si Si Si O O Si O O O O O Hf O O O O O O Hf Hf Hf Hf O Hf Hf O O O O O O O Hf O Hf O O O O O O Hf O Hf Hf O O Hf O Hf O O O O O Hf Hf Hf O O Hf O O O Hf O O O Hf Hf O O Hf O O O O Hf Hf O O Ca O O O O Ba Ba O O Ba Ba O O Ba Ca Ba", "tags": "1001110011011110011100101001010001101000000101000011000101100111111101012112212121111221111122222121122112221122212211111111222211122122121122221111111111111111", "positions_angstrom": [[9.263, 4.203, 12.138], [4.109, 6.675, 7.165], [1.584, 4.051, 7.688], [6.922, 1.325, 11.06], [7.598, 5.782, 10.641], [2.625, 3.024, 10.095], [2.352, 7.379, 5.412], [8.678, 5.124, 7.306], [4.217, 3.178, 9.961], [8.888, 3.687, 9.431], [1.629, 8.667, 6.133], [8.989, 4.742, 10.69], [0.084, 7.131, 12.569], [2.234, 8.307, 9.24], [9.061, 10.137, 11.793], [1.655, 8.47, 7.759], [7.398, 9.168, 8.222], [3.57, 6.669, 11.056], [7.621, 10.407, 11.198], [2.911, 0.689, 13.103], [3.836, 0.393, 5.99], [2.869, 3.189, 7.22], [2.169, 5.86, 11.461], [0.127, 3.354, 7.524], [6.79, 9.24, 13.942], [7.943, 5.652, 5.942], [7.91, 9.407, 5.122], [1.057, 8.046, 10.324], [6.96, 10.434, 7.301], [3.316, 7.131, 9.511], [5.672, 6.67, 7.585], [6.789, 10.482, 5.68], [5.194, 10.15, 5.44], [3.024, 9.656, 9.658], [3.737, 7.829, 12.103], [5.534, 3.272, 6.347], [0.746, 6.671, 11.19], [0.074, 8.82, 5.645], [6.182, 8.06, 8.281], [6.534, 6.389, 6.254], [7.602, 4.289, 5.069], [2.514, 9.981, 5.738], [3.943, 3.288, 5.991], [4.795, 0.814, 10.087], [9.007, 8.393, 5.847], [5.501, 2.249, 10.755], [3.984, 0.674, 7.596], [2.973, 6.073, 6.159], [8.116, 2.613, 6.972], [3.692, 1.853, 5.236], [2.257, 1.573, 9.428], [1.812, 4.174, 9.305], [9.042, 3.619, 7.82], [3.614, 4.779, 5.337], [7.008, 1.477, 5.036], [4.93, 5.737, 11.052], [8.846, 6.849, 5.294], [4.828, 2.261, 12.28], [6.366, 6.004, 16.083], [8.65, 8.45, 7.446], [5.913, 5.393, 8.553], [3.51, 0.606, 9.114], [6.62, 9.43, 12.214], [6.279, 4.526, 16.747], [3.263, 2.236, 12.807], [6.156, 5.113, 10.137], [10.145, 5.875, 10.298], [6.445, 3.6, 10.564], [7.038, 2.917, 5.806], [7.637, 9.56, 9.76], [1.665, 5.462, 6.91], [2.226, 2.894, 11.677], [0.475, 6.038, 23.958], [3.489, 9.148, 16.392], [0.943, 4.15, 20.01], [8.115, 7.779, 21.949], [5.395, 0.783, 22.144], [4.204, 2.405, 20.361], [8.16, 2.527, 23.903], [1.933, 9.465, 19.4], [0.47, 2.538, 23.963], [5.813, 0.938, 19.87], [4.958, 7.775, 16.34], [2.864, 5.641, 17.439], [5.621, 7.619, 19.498], [0.468, 9.54, 23.964], [6.867, 4.278, 23.53], [0.484, 7.956, 19.693], [10.16, 5.972, 20.245], [6.428, 8.26, 17.765], [5.001, 9.544, 20.276], [0.524, 9.051, 15.586], [8.115, 4.276, 21.945], [8.159, 9.524, 23.909], [5.394, 4.283, 22.14], [1.617, 7.789, 23.535], [0.145, 0.786, 22.147], [2.742, 0.798, 19.409], [2.865, 7.794, 21.948], [6.532, 0.142, 14.663], [4.937, 4.444, 17.752], [8.115, 0.775, 21.951], [5.394, 7.786, 22.142], [1.374, 2.201, 19.62], [4.909, 4.294, 19.752], [0.143, 7.788, 22.148], [4.279, 2.534, 22.43], [6.866, 7.779, 23.533], [1.984, 0.826, 17.42], [8.222, 8.502, 14.066], [1.615, 0.788, 23.538], [8.164, 6.023, 23.904], [9.53, 2.533, 22.432], [9.378, 2.694, 20.353], [5.718, 2.532, 23.958], [2.911, 9.54, 23.908], [2.03, 4.018, 16.623], [3.657, 6.31, 15.722], [8.175, 4.298, 19.473], [0.747, 2.567, 17.186], [1.609, 9.168, 17.131], [10.147, 8.667, 18.128], [2.704, 4.63, 19.267], [9.281, 0.77, 19.59], [2.866, 4.286, 21.944], [2.916, 6.038, 23.899], [2.913, 2.541, 23.906], [9.532, 6.032, 22.431], [7.47, 0.456, 18.992], [4.523, 0.919, 18.398], [4.249, 7.095, 18.19], [9.528, 9.535, 22.435], [6.864, 0.778, 23.535], [9.801, 9.508, 20.409], [5.722, 6.032, 23.954], [4.283, 6.035, 22.426], [1.565, 7.096, 17.968], [0.144, 4.283, 22.146], [4.487, 6.106, 20.43], [9.79, 1.236, 17.812], [1.62, 4.286, 23.533], [4.278, 9.536, 22.433], [5.717, 9.531, 23.961], [2.866, 0.792, 21.951], [4.364, 9.868, 11.944], [6.844, 5.797, 19.595], [3.176, 3.202, 14.068], [7.692, 4.175, 17.516], [6.045, 3.394, 15.618], [8.73, 7.526, 16.431], [8.072, 1.705, 15.94], [6.61, 3.036, 19.779], [10.407, 2.549, 15.448], [4.219, 1.289, 15.81], [0.728, 4.303, 13.806], [10.305, 4.07, 18.393], [5.631, 8.203, 14.424], [5.037, 5.134, 13.856], [8.501, 7.742, 11.923], [0.623, 9.727, 13.254]]}, "structure_after_r2SCAN": {"cell_angstrom": [10.5, 10.5, 29.0], "elements": "O O Si O O Si O O O O Si Si O Si O O Si Si Si O Si O O O Si Si O O O O Si Si O O O O Si O O O O O Si O Si Si O Si O O O O Si O O O O O O O O Si O Si Si Si O O Si O O O O O Hf O O O O O O Hf Hf Hf Hf O Hf Hf O O O O O O O Hf O Hf O O O O O O Hf O Hf Hf O O Hf O Hf O O O O O Hf Hf Hf O O Hf O O O Hf O O O Hf Hf O O Hf O O O O Hf Hf O O Ca O O O O Ba Ba O O Ba Ba O O Ba Ca Ba", "tags": "1001110011011110011100101001010001101000000101000011000101100111111101012112212121111221111122222121122112221122212211111111222211122122121122221111111111111111", "positions_angstrom": [[9.267, 4.252, 12.12], [4.109, 6.675, 7.165], [1.584, 4.051, 7.688], [6.942, 1.334, 11.074], [7.563, 5.773, 10.633], [2.63, 3.004, 10.08], [2.352, 7.379, 5.412], [8.678, 5.124, 7.306], [4.22, 3.134, 9.925], [8.884, 3.687, 9.426], [1.629, 8.667, 6.133], [8.965, 4.758, 10.67], [0.06, 7.14, 12.552], [2.232, 8.305, 9.238], [9.061, 10.093, 11.803], [1.655, 8.47, 7.759], [7.398, 9.168, 8.222], [3.533, 6.623, 11.025], [7.634, 10.411, 11.192], [2.906, 0.749, 13.122], [3.836, 0.393, 5.99], [2.869, 3.189, 7.22], [2.115, 5.855, 11.434], [0.127, 3.354, 7.524], [6.793, 9.352, 13.92], [7.943, 5.652, 5.942], [7.91, 9.407, 5.122], [1.046, 8.057, 10.311], [6.96, 10.434, 7.301], [3.288, 7.102, 9.49], [5.672, 6.67, 7.585], [6.789, 10.482, 5.68], [5.194, 10.15, 5.44], [3.039, 9.632, 9.65], [3.733, 7.753, 12.101], [5.534, 3.272, 6.347], [0.703, 6.686, 11.163], [0.074, 8.82, 5.645], [6.182, 8.06, 8.281], [6.534, 6.389, 6.254], [7.602, 4.289, 5.069], [2.514, 9.981, 5.738], [3.943, 3.288, 5.991], [4.795, 0.779, 10.138], [9.007, 8.393, 5.847], [5.504, 2.23, 10.773], [3.984, 0.674, 7.596], [2.973, 6.073, 6.159], [8.116, 2.613, 6.972], [3.692, 1.853, 5.236], [2.261, 1.543, 9.436], [1.817, 4.161, 9.298], [9.042, 3.619, 7.82], [3.614, 4.779, 5.337], [7.008, 1.477, 5.036], [4.883, 5.681, 11.03], [8.846, 6.849, 5.294], [4.821, 2.31, 12.29], [6.142, 6.349, 16.043], [8.65, 8.45, 7.446], [5.913, 5.393, 8.553], [3.532, 0.588, 9.135], [6.63, 9.46, 12.191], [6.105, 4.879, 16.743], [3.252, 2.294, 12.806], [6.133, 5.086, 10.134], [10.103, 5.907, 10.257], [6.442, 3.572, 10.516], [7.038, 2.917, 5.806], [7.648, 9.58, 9.744], [1.665, 5.462, 6.91], [2.233, 2.928, 11.659], [0.431, 6.482, 23.992], [3.296, 9.511, 16.413], [0.766, 4.612, 20.035], [8.071, 8.223, 21.983], [5.351, 1.228, 22.178], [4.071, 2.762, 20.389], [8.115, 2.971, 23.938], [1.825, 9.942, 19.418], [0.426, 2.982, 23.997], [5.72, 1.364, 19.892], [4.782, 8.168, 16.288], [2.722, 6.108, 17.431], [5.64, 8.038, 19.405], [0.424, 9.985, 23.998], [6.823, 4.723, 23.565], [0.398, 8.426, 19.717], [10.172, 6.44, 20.294], [6.281, 8.759, 17.623], [5.069, 9.958, 20.269], [0.354, 9.505, 15.556], [8.071, 4.72, 21.98], [8.115, 9.968, 23.943], [5.35, 4.728, 22.175], [1.573, 8.233, 23.569], [0.1, 1.23, 22.181], [2.641, 1.257, 19.355], [2.821, 8.239, 21.982], [6.924, 0.288, 14.601], [4.788, 4.84, 17.775], [8.071, 1.22, 21.985], [5.35, 8.231, 22.177], [1.299, 2.676, 19.585], [4.604, 4.65, 19.75], [0.098, 8.232, 22.182], [4.235, 2.978, 22.464], [6.822, 8.223, 23.568], [1.93, 1.29, 17.384], [7.963, 8.245, 14.077], [1.571, 1.233, 23.572], [8.12, 6.467, 23.938], [9.486, 2.977, 22.466], [9.336, 3.189, 20.383], [5.674, 2.976, 23.992], [2.866, 9.984, 23.942], [1.868, 4.49, 16.6], [3.46, 6.718, 15.68], [8.046, 4.811, 19.441], [0.646, 3.027, 17.216], [1.399, 9.642, 17.12], [10.032, 9.087, 18.142], [2.549, 5.1, 19.282], [9.214, 1.253, 19.665], [2.822, 4.731, 21.979], [2.872, 6.483, 23.933], [2.869, 2.986, 23.941], [9.488, 6.477, 22.466], [7.407, 1.064, 18.993], [4.464, 1.342, 18.396], [4.2, 7.448, 18.165], [9.484, 9.98, 22.469], [6.82, 1.223, 23.569], [9.697, 9.958, 20.433], [5.678, 6.476, 23.989], [4.238, 6.48, 22.46], [1.473, 7.578, 17.984], [0.1, 4.728, 22.181], [4.636, 6.488, 20.433], [9.792, 1.6, 17.895], [1.576, 4.73, 23.567], [4.234, 9.98, 22.468], [5.673, 9.976, 23.996], [2.821, 1.237, 21.986], [4.366, 9.811, 12.127], [7.162, 6.578, 19.42], [3.124, 3.274, 14.06], [7.532, 4.598, 17.504], [5.88, 3.707, 15.658], [8.535, 7.743, 16.621], [7.967, 1.997, 16.083], [6.435, 3.633, 19.79], [10.23, 2.971, 15.538], [4.204, 1.486, 15.799], [0.697, 4.481, 13.808], [10.15, 4.547, 18.397], [5.329, 8.745, 14.355], [4.79, 5.378, 13.906], [8.434, 7.696, 11.964], [0.658, 9.761, 13.168]]}, "run_times": ["melt and quench of 2 cells with the learned potential PET-MAD, 64 runs (160 atoms): 2,040 to 4,809 s each on 4 vCPUs (AMD EPYC, Intel Xeon).", "r²SCAN relaxation, 128 runs (160 atoms): 93 to 1,182 s each on 16 vCPUs (AMD EPYC, Intel Xeon).", "HSE06 single point, 4 runs (160 atoms): 399 to 710 s each on 16 vCPUs (AMD EPYC, Intel Xeon)."]}